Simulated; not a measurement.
{"formula": "Sr4TiN4", "space_group": "P-1", "property": "orbital make-up of the electronic states", "method": {"name": "r²SCAN, with Löwdin's projections of the states", "program": "our DFT code", "known_error": "In our tests on 61 crystals, our DFT code and VASP agreed within 0.05 eV on a centre and 1 point on a share nine times in ten, but another choice of orbitals often changes a share by 10 to 60% of itself, and typically moves a centre by 0.1 eV, or by 0.3 for an early metal's d and 0.7 for a metal's p."}, "notes": ["Our DFT code projects the states on free atoms' orbitals, made orthogonal by Löwdin's method, and our own script averages over energy, so counts and shares are approximate.", "A shell's centre is the mean energy of the middle 80% of its filled states, over all its element's atoms, and its marks are the means around their 10% and 90% points. Its count includes its share of the bonds, so a formally empty shell has one too.", "What a shell has below the lowest energy that is counted, as in the 2s bands of N, O and F, is left out, so its count can be short.", "Energies are from the valence-band top, and states are counted down to −12 eV. A shell may have gaps between its marks, so its centre is a mean and needn't be a level. Weight in a distant band can pull a mark far out, and the centre too.", "The shares of the highest filled and the lowest empty state are means over any states that are degenerate with them. Those within 0.3 eV can differ, since a flatter band nearby can outweigh that state.", "The empty d shell of Sr is projected on for the shares, and not for the counts.", "The d shell of Sr is wide enough to take in part of the neighbours' states, so its weight in the filled states can be too high.", "The remaining notes are on the crystal's structure and ground state.", "The gap in r²SCAN is typically 20 to 30% too narrow, by our tests."], "caution": "Some of these results are doubtful; see the notes after them.", "structure": {"cell": {"a": 6.306, "b": 6.431, "c": 9.255, "alpha": 72.45, "beta": 80.3, "gamma": 67.82}, "sites": [["Sr", "2i", 0.2185, 0.4331, 0.3379], ["Sr", "2i", 0.2258, 0.9601, 0.1173], ["Sr", "2i", 0.2686, 0.7787, 0.5297], ["Sr", "2i", 0.2758, 0.5091, 0.9321], ["Ti", "2i", 0.2747, 0.1539, 0.7448], ["N", "2i", 0.0372, 0.2905, 0.8876], ["N", "2i", 0.0956, 0.1785, 0.583], ["N", "2i", 0.4645, 0.3494, 0.6913], ["N", "2i", 0.4684, 0.8365, 0.8507]], "relaxed_in": "r²SCAN", "starting_structure": "a calculated one from the Materials Project"}, "values": {"filled_shells": {"Ti 3d": {"electrons_per_atom": 2.5, "centre_eV": -1.77, "lower_mark_eV": -4.4, "upper_mark_eV": -1.2}, "N 2p": {"electrons_per_atom": 4.6, "centre_eV": -1.34, "lower_mark_eV": -2.3, "upper_mark_eV": -0.4}}, "shares_within_0.3_eV_of_the_valence_band_top_percent": {"N 2p": 83, "Sr 4d": 11, "Ti 3d": 1, "the rest": 4}, "shares_within_0.3_eV_of_the_conduction_band_bottom_percent": {"Sr 4d": 34, "N 2p": 6, "Ti 3d": 4, "the rest": 55}, "shares_of_the_highest_filled_state_percent": {"N 2p": 88, "Sr 4d": 7, "Ti 3d": 1, "the rest": 4}, "shares_of_the_lowest_empty_state_percent": {"Sr 4d": 29, "N 2p": 4, "Ti 3d": 1, "the rest": 66}}, "ground_state": {"method": "r²SCAN", "program": "our DFT code", "energy_above_hull_meV_per_atom": 0, "magnetic_order": "none"}, "notes_on_the_results": {"notes": ["The rest of the states lies in shells that aren't named, such as most elements' outer s, or in no orbital, as between the atoms. At the conduction-band bottom it is so large that the named shells are a poor description. Most metals' empty p shells aren't projected on, so their neighbours' counts and shares take in part of that weight."]}, "run_times": {"this_property": ["Our DFT code, r²SCAN single point with density of states, 2 runs (18 atoms, 75 k-points, 700-point k-mesh for the density of states): 75 to 77 s each on 16 vCPUs (AMD EPYC).", "Of these, the runs added for the analysis of the shells (methods run: r²SCAN) used 21 vCPU-minutes.", "Of these, the runs added for the analysis of the band edges (methods run: r²SCAN) used 20 vCPU-minutes.", "A calculation may also rest on runs that weren't added for it."]}}